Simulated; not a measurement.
{"formula": "Sr2MnGaTe5", "space_group": "Cmc2_1", "property": "orbital make-up of the electronic states", "method": {"name": "r²SCAN+rVV10, with Löwdin's projections of the states", "program": "our DFT code", "known_error": "In our tests on 61 crystals, our DFT code and VASP agreed within 0.05 eV on a centre and 1 point on a share nine times in ten, but another choice of orbitals often changes a share by 10 to 60% of itself, and typically moves a centre by 0.1 eV, or by 0.3 for an early metal's d and 0.7 for a metal's p."}, "notes": ["Our DFT code projects the states on free atoms' orbitals, made orthogonal by Löwdin's method, and our own script averages over energy, so counts and shares are approximate.", "A shell's centre is the mean energy of the middle 80% of its filled states, over all its element's atoms, and its marks are the means around their 10% and 90% points. Its count includes its share of the bonds, so a formally empty shell has one too.", "Energies are from the Fermi level, and states are counted down to −12 eV, or −17 for Ga 4s, Ga 4p, Te 5s and Te 5p. A shell may have gaps between its marks, so its centre is a mean and needn't be a level. Weight in a distant band can pull a mark far out, and the centre too.", "Densities of states are of both spins, and are converged to about 5%, except beside narrow peaks and in dips. Those at the Fermi level are averaged over about 0.1 eV, so beside a steep edge they take in its tail.", "The rest of the states lies in shells that aren't named, such as most elements' outer s, or in no orbital, as between the atoms. Most metals' empty p shells aren't projected on, so their neighbours' counts and shares take in part of that weight.", "The empty d shell of Sr is projected on for the shares, and not for the counts.", "The d shell of Sr is wide enough to take in part of the neighbours' states, so its weight at the Fermi level can be too high.", "These states are calculated without spin–orbit coupling, which would split Te 5p.", "The remaining notes are on the crystal's structure and ground state.", "r²SCAN+rVV10 can give a metal moments that are too large, or that the real one lacks, and can choose the wrong order."], "caution": "The crystal's structure or ground state is in some doubt; see the notes after the results.", "values": {"filled_shells": {"Mn 3d": {"electrons_per_atom": 5.4, "centre_eV": -3.3, "lower_mark_eV": -4.0, "upper_mark_eV": -1.5}, "Ga 4s": {"electrons_per_atom": 1.1, "centre_eV": -7.09, "lower_mark_eV": -11.8, "upper_mark_eV": -4.2}, "Ga 4p": {"electrons_per_atom": 1.9, "centre_eV": null, "lower_mark_eV": null, "upper_mark_eV": -1.5}, "Te 5s": {"electrons_per_atom": 1.8, "centre_eV": -10.67, "lower_mark_eV": -11.6, "upper_mark_eV": -8.2}, "Te 5p": {"electrons_per_atom": 4.8, "centre_eV": -2.11, "lower_mark_eV": -4.2, "upper_mark_eV": -0.7}}, "states_at_the_fermi_level_per_eV_per_atom": 0.16, "mean_states_per_eV_per_atom_in_ranges_from_the_fermi_level": {"−1.5 to 0 eV": 0.74, "−0.3 to 0 eV": 0.34, "0 to 0.3 eV": 0.12, "0 to 1.5 eV": 0.087}, "shares_at_the_fermi_level_percent": {"Te 5p": 80, "Mn 3d": 10, "Sr 4d": 5, "Te 5s": 2, "Ga 4p": 1, "the rest": 3}, "states_at_the_fermi_level_per_eV_per_atom_of_its_element": {"Sr 4d": 0.032, "Mn 3d": 0.14, "Ga 4s": 0.002, "Ga 4p": 0.014, "Te 5s": 0.005, "Te 5p": 0.23}}, "structure": {"cell": {"a": 4.248, "b": 20.368, "c": 13.264}, "sites": [["Sr", "4a", 0, 0.1109, 0], ["Sr", "4a", 0, 0.1178, 0.3648], ["Mn", "4a", 0, 0.2279, 0.631], ["Ga", "4a", 0, 0.4301, 0.2139], ["Te", "4a", 0, 0.0459, 0.6024], ["Te", "4a", 0, 0.2772, 0.9928], ["Te", "4a", 0, 0.3032, 0.2614], ["Te", "4a", 0, 0.3593, 0.678], ["Te", "4a", 0, 0.4894, 0.385]], "relaxed_in": "r²SCAN+rVV10", "starting_structure": "a calculated one from the Alexandria database"}, "ground_state": {"method": "r²SCAN+rVV10", "program": "our DFT code", "energy_above_hull_meV_per_atom": 70, "magnetic_order": "ferromagnetic", "kind_of_order_is_decided_in_this_method": false}, "notes_on_the_results": {"notes": ["Part of Ga 4p lies far down, among the s bands, which pull its lower mark down to −11.0 eV, and can pull its centre too, which comes out at −4.91 eV, so neither is given as a value.", "Within 1.5 eV of the Fermi level the density of states, per eV and atom and averaged over about 0.1 eV, is highest (1.21) at −1.30 eV. Unaveraged, it is under 0.002, as in a gap or a very light band, from about +0.76 to +1.06 eV.", "The remaining notes are on the crystal's structure and ground state.", "The magnetic order is undecided, since the lowest states are too close to rank with confidence."]}, "run_times": {"this_property": ["Our DFT code, r²SCAN+rVV10 single point with density of states, 2 runs (18 atoms, 243 k-points, 1,280-point k-mesh for the density of states, spin-polarised): 13 min each on 16 vCPUs (AMD EPYC).", "Of these, the runs added for the analysis of the shells (methods run: r²SCAN+rVV10) used 3.4 vCPU-hours.", "Of these, the runs added for the analysis of the Fermi level (methods run: r²SCAN+rVV10) used 3.5 vCPU-hours.", "A calculation may also rest on runs that weren't added for it."]}}